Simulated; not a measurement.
{"material": "amorphous Ge₂₆Se₅₆Te₁₈", "nominal_atomic_percent": {"Ge": 26.0, "Se": 56.0, "Te": 18.0}, "how_its_cells_were_made": "A learned potential (a NEP) cooled 6 melts of about 100 atoms (starting temperature 1200 K) at 0.7 K/ps, under 0.3 GPa, and another, PET-MAD, annealed them. VASP, in r²SCAN+rVV10 without spin, then relaxed each glass's atoms and volume at 0 K. The melts were cooled under a load, which was chosen to bring six trial glasses near their measured densities. So fast a quench leaves more disorder than a real glass has, and the composition may really crystallise or unmix.", "cell": "Number 2 of 6. One cell's values scatter about the glass's.", "atoms_in_the_cell": {"Ge": 26, "Se": 56, "Te": 18}, "structure": {"method": "A learned potential's quench, last relaxed in r²SCAN+rVV10 by our DFT code.", "cubic_cell_side_angstrom": 14.784, "positions_angstrom": {"Ge": [[7.98, 10.31, 8.42], [6.63, 2.92, 9.69], [7.41, 4.98, 1.72], [1.95, 10.7, 1.3], [3.35, 0.9, 4.37], [1.42, 14.28, 7.62], [3.13, 5.94, 5.08], [11.68, 7.25, 10.89], [4.85, 11.7, 8.08], [12.64, 10.79, 11.66], [1.49, 8.65, 3.59], [10.12, 14.58, 3.55], [3.73, 13.88, 1.95], [2.88, 5.98, 8.79], [7.35, 13.99, 0.92], [2.58, 8.98, 6.96], [13.48, 1.78, 7.23], [4.67, 14.69, 9.87], [9.2, 10.95, 1.38], [11.45, 3.83, 9.81], [12.09, 4.64, 13.44], [2.67, 14.1, 12.94], [5.93, 1.45, 12.87], [0.06, 5.85, 11.08], [0.36, 9.41, 12.89], [7.21, 8.8, 1.2]], "Se": [[1.9, 4.53, 10.42], [5.69, 9.46, 14.31], [5.02, 11.23, 10.42], [11.99, 7.01, 13.23], [12.02, 13.04, 11.37], [9.7, 5.18, 0.85], [2.46, 9.97, 13.86], [5.36, 13.99, 7.71], [9.86, 3.81, 13.61], [8.83, 12.59, 14.49], [5.18, 6.47, 9.18], [10.1, 1.53, 5.17], [13.13, 10.14, 13.93], [10.71, 6.22, 3.95], [0.55, 8.85, 5.76], [2.23, 8.22, 9.18], [5.72, 4.01, 0.34], [13.64, 7.1, 9.53], [7.59, 1.3, 14.63], [0.06, 10.53, 10.82], [0.47, 0.34, 12.34], [10.02, 8.52, 4.26], [3.45, 9.83, 2.95], [3.56, 1.46, 2.06], [6.85, 9.7, 10.41], [0.93, 7.05, 12.92], [14.75, 9.66, 2.08], [7.77, 14.08, 3.26], [0.61, 1.61, 8.52], [6.82, 3.52, 11.95], [4.38, 2.2, 9.36], [4.33, 7.88, 5.75], [2.71, 11.33, 7.09], [13.63, 6.59, 1.29], [9.41, 8.81, 0.33], [4.16, 13.43, 4.25], [9.23, 8.35, 7.93], [12.13, 14.57, 7.51], [10.07, 5.76, 9.96], [14.08, 2.14, 4.93], [3.63, 1.67, 13.17], [5.24, 13.0, 0.38], [10.87, 9.47, 10.68], [1.57, 13.04, 1.37], [7.27, 10.64, 2.71], [2.7, 13.56, 10.38], [1.9, 5.01, 6.87], [1.76, 6.31, 3.17], [4.58, 4.31, 4.09], [10.29, 1.88, 10.59], [7.74, 3.74, 3.71], [13.3, 3.78, 11.5], [6.38, 14.36, 11.49], [12.21, 3.8, 7.58], [6.31, 10.48, 6.72], [6.58, 7.02, 2.61]], "Te": [[9.16, 12.63, 8.41], [6.76, 4.88, 8.02], [12.97, 13.53, 0.69], [13.23, 6.26, 3.76], [8.13, 7.76, 5.71], [0.83, 0.12, 4.82], [13.78, 4.07, 0.52], [4.65, 2.54, 5.91], [11.55, 11.18, 2.47], [11.15, 0.76, 1.36], [4.07, 5.85, 14.54], [11.45, 12.71, 4.76], [14.54, 0.98, 14.68], [13.96, 12.79, 7.84], [9.51, 12.94, 11.09], [5.55, 7.38, 12.85], [10.2, 3.17, 3.18], [8.67, 1.58, 8.68]]}}, "density": {"method": "The volume that VASP's r²SCAN+rVV10 gave after the learned potential's quench.", "known_error": "It was about 4% under the measured density in 32 chalcogenide glasses and films.", "g_per_cm3": 4.42}, "thermal_conductivity": {"method": "Calculated by the harmonic theory of Allen and Feldman, in r²SCAN+rVV10 without spin, by our plane-wave PAW DFT code. That relaxed the cell's atoms again at its volume, to 0.003 eV/Å, and found its force constants by perturbation theory, at 300 eV and Γ. They were interpolated to 4×4×4 wavevectors, with the long-ranged forces of the Born charges. A mode's diffusivity sums its couplings to the others by the heat flux, and we gave that sum's delta function a Gaussian's standard deviation of 0.36 meV, which is four spacings of the lower half of the modes. The modes have Bose–Einstein statistics, and the structure is frozen at every temperature. Anharmonicity, the long free paths of sound waves, any electrons' heat and a film's interfaces are left out.", "known_error": "It usually reads low, and it failed its check on changes. For about 35 chalcogenide glasses and films at room temperature, it gave a median of about 0.75 of the measured value, and 0.6 to 1.15 for eight in ten. Most bulk selenides read about 0.7, as did Ge₂Sb₂Te₅, the best-measured film, while one laboratory's films and two Te-rich glasses mostly read high. It followed the changes among bulk Ge–Ga–Se glasses, but among like tellurides it did worse than assuming none. Other temperatures are unchecked, and many such glasses soften or crystallise below 600 K.", "at_300_k_w_per_m_k": 0.128, "along_x_y_and_z_at_300_k_w_per_m_k": [0.125, 0.138, 0.12], "by_temperature_w_per_m_k": {"100 K": 0.116, "150 K": 0.122, "200 K": 0.125, "250 K": 0.127, "300 K": 0.128, "400 K": 0.128, "500 K": 0.129, "600 K": 0.129}}, "dielectric_response": {"method": "Perturbation theory in r²SCAN+rVV10 by our DFT code, on one shifted k-point, with the ions' part from the harmonic modes at Γ. One soft mode can dominate that part in a cell.", "known_error": "These weren't checked against measurements, and defect levels in a quenched cell's gap can inflate them. In 99 chalcogenide cells the electronic constant was a median 6% above that of a method in VASP, and the static one 9%. In this cell, the program warned that the k-points may be too few for this response.", "electronic_dielectric_constant": 7.94, "static_dielectric_constant": 11.0, "mean_born_charges_e": {"Ge": 2.39, "Se": -1.15, "Te": 0.12}}, "run_times": ["r²SCAN+rVV10 relaxation, perturbation theory with a field and Allen–Feldman sums in our DFT code (100 atoms): 1,337 s on 16 vCPUs (AMD EPYC)."]}